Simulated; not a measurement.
{"formula": "In2Ti2O7", "space_group": "C2/m", "property": "electronic permittivity and Born charges", "method": {"name": "HSE06 perturbation theory, with the ions held, on the structure from r²SCAN", "program": "dft", "known_error": "In our tests of HSE06 on 19 crystals without moments, the electronic permittivity was typically 2% from the measured one, and at worst 35% too low."}, "notes": ["The indices and the reflectance, at normal incidence, hold well below the gap and above the vibrations, and the polarisability is by Clausius and Mossotti's relation. A single permittivity is a mean over directions, and the single index and the reflectance follow from the mean electronic permittivity. The principal indices are listed lowest first, and the birefringence is their spread.", "Tensors have x along a and y in the plane of a and b, and a Born tensor is that of the atom at its site's listed position, with a row for each direction of the field. An element's sites are numbered in the structure's order.", "The structure's stability wasn't tested in HSE06.", "The remaining notes are on the crystal's structure and ground state.", "In a wide-gap oxide of Ti, V, Nb, Ta, Mo or W, the gap in r²SCAN is typically 0 to 15% below the measured edge of absorption, by our tests."], "values": {"electronic_permittivity": 3.91, "refractive_index": 1.98, "principal_refractive_indices": [1.946, 1.954, 2.031], "birefringence": 0.084, "reflectance_below_the_gap": 0.108, "electronic_polarisability_Å3_per_formula_unit": 17.7, "electronic_permittivity_tensor": [[4.09, 0, -0.1], [0, 3.82, 0], [-0.1, 0, 3.82]], "born_charges_e": [{"site": "In", "mean": 3.63, "tensor": [[3.55, 0, -0.08], [0, 3.65, 0], [-0.05, 0, 3.7]]}, {"site": "Ti", "mean": 4.74, "tensor": [[5.51, 0, -0.36], [0, 4.3, 0], [-0.37, 0, 4.41]]}, {"site": "O1", "mean": -2.75, "tensor": [[-5.95, 0, 1.54], [0, -0.89, 0], [1.73, 0, -1.4]]}, {"site": "O2", "mean": -2.41, "tensor": [[-2.41, 0, -0.86], [0, -1.6, 0], [-0.65, 0, -3.22]]}, {"site": "O3", "mean": -2.3, "tensor": [[-1.84, 0, 0.27], [0.14, -2.95, 1.41], [0.1, 1.37, -2.1]]}]}, "structure": {"cell": {"a": 6.493, "b": 9.064, "c": 5.208, "beta": 100.72}, "sites": [["In", "4g", 0, 0.3117, 0], ["Ti", "4i", 0.2501, 0, 0.3994], ["O", "2c", 0, 0, 0.5], ["O", "4i", 0.429, 0, 0.7271], ["O", "8j", 0.2322, 0.1699, 0.2062]], "relaxed_in": "r²SCAN", "starting_structure": "a calculated one, made by putting other elements into a structure from the Materials Project or the Crystallography Open Database and relaxing it with the learned potential PET-OMat"}, "ground_state": {"method": "r²SCAN", "program": "dft", "energy_above_hull_meV_per_atom": 33, "magnetic_order": "none"}, "run_times": {"this_property": ["HSE06 single point (11 atoms, 24 k-points): 9 s on 16 vCPUs (AMD EPYC).", "HSE06 DFPT permittivity and Born charges with their ground state, 2 runs (11 atoms): 5.5 min (24 k-points) and 7.0 min (75 k-points) on 16 vCPUs (AMD EPYC).", "Together these used 3.4 vCPU-hours."]}}